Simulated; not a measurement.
{"formula": "C8H16CuIN2", "space_group": "C222_1", "property": "electric field gradients and quadrupole couplings", "method": {"name": "r²SCAN+rVV10", "program": "dft", "known_error": "In our tests on 74 crystals, 83 quadrupole couplings of various elements lay typically 10% from the measured ones, and within 25% four times in five, though small ones can be far off."}, "notes": ["The gradients are for atoms at rest. Vzz is the tensor's principal value of largest size. A coupling is the size of eQVzz/h, for the isotope's tabulated quadrupole moment Q (Stone, IAEA, INDC(NDS)-0833, 2021). A site's number counts its element's sites in the structure's order.", "Spin–orbit coupling is left out, which can move the gradients at and beside I. In our tests it moved some heavy elements' by next to nothing, and Bi's in Bi₂Se₃ by over half.", "Our tests had no ²H, and no ¹⁴N in a molecule. Where water or a CH₃, NH₃ or NH₄ group turns, a measured coupling is an average, and can be far smaller.", "The remaining notes are on the crystal's structure and ground state.", "r²SCAN binds monovalent Cu in halides too weakly against divalent Cu and the metal, by 0.3 to 0.5 eV for each Cu atom in our tests against measurement. So it makes the real CuCl, CuBr and CuI unstable, and halides with less Cu too stable.", "r²SCAN+rVV10 puts Cu's and Ag's filled d levels too high, so such a compound's gap is typically 0.6 to 1.1 eV too narrow, and can close."], "values": {"sites": {"N": {"Vzz_1e21_V_per_m2": -7.36, "asymmetry": 0.24, "isotope": "14N", "quadrupole_coupling_size_MHz": 3.64, "highest_NQR_line_MHz": 2.94}, "H1": {"Vzz_1e21_V_per_m2": 2.7, "asymmetry": 0.02, "isotope": "2H", "quadrupole_coupling_size_MHz": 0.186, "highest_NQR_line_MHz": 0.141}, "H2": {"Vzz_1e21_V_per_m2": 2.57, "asymmetry": 0.04, "isotope": "2H", "quadrupole_coupling_size_MHz": 0.178, "highest_NQR_line_MHz": 0.135}, "H3": {"Vzz_1e21_V_per_m2": 2.63, "asymmetry": 0.02, "isotope": "2H", "quadrupole_coupling_size_MHz": 0.182, "highest_NQR_line_MHz": 0.137}, "H4": {"Vzz_1e21_V_per_m2": 2.77, "asymmetry": 0.05, "isotope": "2H", "quadrupole_coupling_size_MHz": 0.191, "highest_NQR_line_MHz": 0.146}, "H5": {"Vzz_1e21_V_per_m2": 3.29, "asymmetry": 0.13, "isotope": "2H", "quadrupole_coupling_size_MHz": 0.227, "highest_NQR_line_MHz": 0.178}, "H6": {"Vzz_1e21_V_per_m2": 2.7, "asymmetry": 0.02, "isotope": "2H", "quadrupole_coupling_size_MHz": 0.187, "highest_NQR_line_MHz": 0.141}, "H7": {"Vzz_1e21_V_per_m2": 2.59, "asymmetry": 0.05, "isotope": "2H", "quadrupole_coupling_size_MHz": 0.179, "highest_NQR_line_MHz": 0.137}, "H8": {"Vzz_1e21_V_per_m2": 2.68, "asymmetry": 0.02, "isotope": "2H", "quadrupole_coupling_size_MHz": 0.185, "highest_NQR_line_MHz": 0.14}, "Cu": {"Vzz_1e21_V_per_m2": 12.1, "asymmetry": 0.08, "Vzz_axis": "at 89° to its shortest bond (to N)", "isotope": "63Cu", "quadrupole_coupling_size_MHz": 64.2, "highest_NQR_line_MHz": 32.1}, "C1": {"Vzz_1e21_V_per_m2": -0.63, "asymmetry": 0.66}, "C2": {"Vzz_1e21_V_per_m2": 2.51, "asymmetry": 0.15}, "C3": {"Vzz_1e21_V_per_m2": -0.69, "asymmetry": 0.53}, "C4": {"Vzz_1e21_V_per_m2": 2.54, "asymmetry": 0.12}, "I": {"Vzz_1e21_V_per_m2": 28.0, "asymmetry": 0.03, "isotope": "127I", "quadrupole_coupling_size_MHz": 465, "highest_NQR_line_MHz": 140}}}, "structure": {"cell": {"a": 8.867, "b": 12.865, "c": 9.562}, "sites": [["N", "8c", 0.165, 0.0451, 0.1334], ["H", "8c", 0.0854, 0.347, 0.414], ["H", "8c", 0.0976, 0.4714, 0.6239], ["H", "8c", 0.0696, 0.1684, 0.9197], ["H", "8c", 0.0886, 0.1968, 0.1714], ["H", "8c", 0.1544, 0.0278, 0.2372], ["H", "8c", 0.2082, 0.3665, 0.2717], ["H", "8c", 0.2122, 0.3152, 0.6668], ["H", "8c", 0.2008, 0.269, 0.9491], ["Cu", "4a", -0.0069, 0, 0], ["C", "8c", 0.1973, 0.3763, 0.3849], ["C", "8c", 0.1985, 0.4919, 0.4208], ["C", "8c", 0.1821, 0.1856, 0.9626], ["C", "8c", 0.1821, 0.1588, 0.1175], ["I", "4a", 0.7213, 0, 0]], "relaxed_in": "r²SCAN+rVV10", "starting_structure": "a measured one from the Crystallography Open Database"}, "ground_state": {"method": "r²SCAN+rVV10", "program": "dft", "energy_above_hull_meV_per_atom": 111, "magnetic_order": "none"}, "notes_on_the_results": {"notes": ["Among the atoms of Cu, Vzz lies along 2 different directions.", "By Löwdin's projections, Cu's d orbitals hold 9.84 electrons, and dxy + dx²−y² − (dxz + dyz)/2 − dz² is −0.03, with z along the axis of Vzz. These counts move charge from anions to cations, so they compare only between sites with like neighbours, and to about 0.03 electron. A positive imbalance makes Vzz more positive, but uneven p orbitals, which aren't counted, often outweigh it."]}, "run_times": {"this_property": ["r²SCAN+rVV10 single point with electric field gradients (56 atoms, 72 k-points): 23 s on 16 vCPUs (AMD EPYC).", "r²SCAN+rVV10 single point (56 atoms, 72 k-points): 27 s on 16 vCPUs (AMD EPYC).", "Together these used 13 vCPU-minutes."]}}